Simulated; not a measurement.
{"molecule": "HNEt2", "what": "The cross section and rate for the ionisation of diethylamine by electrons, with its polarisability, in the gas", "formula": "C4H11N", "smiles": "CCNCC", "about": "Each species is calculated as one molecule in vacuum, in its lowest form found. Molecules are chosen to fill series, and some have never been made.", "series": ["The ions of alkylamines, in the gas"], "method": {"structure": "The lowest form found of the neutral, a singlet, from starts that the learned potential OrbMol-v2 proposed. It was relaxed in ωB97X-D3(BJ), in PySCF.", "cross_section": "The binary-encounter-Bethe (BEB) model of Kim and Rudd (Phys. Rev. A 50, 3954), a formula with no fitted constant, on the binding and kinetic energies of Hartree–Fock orbitals from PySCF 2.15.1. Those are in def2-TZVP. The level with the largest share (100%) of the orbital that ωB97X-D3(BJ)'s ion lacks is moved to ωB97M-V's vertical ionisation energy, as is any that lies above that, and the others keep Hartree–Fock's energies, which are often too deep. The rates depend strongly on those levels, so they're rougher than the peak. It's the total over all the ions that a collision gives, but leaves out excitation followed by autoionisation. Orbitals of like energies are listed together.", "on_G₀W₀'s_levels": "The same sum, on ωB97X-D3(BJ)'s orbitals in that basis, with their binding energies from PySCF's G₀W₀ (density-fitted, by analytic continuation), and with no level moved. Each estimates a band of the photoelectron spectrum, without spin–orbit coupling, though beyond about 20 eV a real band often breaks up into satellites. Levels that DFT puts deeper than 40 eV only keep DFT's energies, and are marked so. A level's make-up is Löwdin's, in the free atoms' orbitals.", "dipole_and_polarisability": "ωB97M-V without its VV10 term, in PySCF, with all electrons in x2c-TZVPPall and diffuse functions. The polarisability is the electronic part alone, from the dipole in small static fields."}, "checks_against_measurements": ["On 13 measured peak cross sections of main-group molecules (etchants, CO2 and halides of Si, Ga, Ge and Sn), BEB on Hartree–Fock's levels is off by a mean of 1.54 Å² (20.6%), and it misses the limits that were set beforehand (20% in values, 50% in their differences, and 85% of those with the right sign). Its mean signed error is -9.8%, and its largest is 3.71 Å². Its differences between related molecules are 38% off, and 10 of the 11 that are clearly not zero have the right sign. On those 13, BEB on G₀W₀'s levels is off by 22.7%, and misses the limits too. On 7 more (alcohols, oxides of nitrogen and C2H2), which are too few to judge, the two are off by 12.5% and 20.6%, or 16.1% and 19.5% with a rough value for SiMe4.", "The rates, and the cross sections away from the peak, aren't checked.", "On 240 measured photoelectron bands up to 20 eV, of 50 small closed-shell molecules with no metal (matched in order), G₀W₀ is off by a mean of 0.24 eV (1.6%) and at most 1.0 eV, which passes the limit of 3% that was set beforehand. On 58 measured first bands of closed shells, many with heavy atoms, G₀W₀ is off by a mean of 0.15 eV (1.3%) and at most 0.5 eV, which passes the limit of 3% that was set beforehand. Radicals' aren't checked.", "On 16 measured polarisabilities (of hydrides, halides, three metallocenes and OsO4), ωB97M-V is off by a mean of 0.31 Å³ (3.6%), which passes the limit of 6% that was set beforehand, as do its trends. Its mean signed error is -2.2%, and its largest is 0.93 Å³. Its differences between related molecules are 11% off, and 23 of the 23 that are clearly not zero have the right sign."], "vertical_ionisation_energy_eV": {"ωB97M-V": 8.69, "PBE0-D3(BJ)": 8.52, "r²SCAN-D4": 8.43, "B2GP-PLYP-D3(BJ)": 8.69, "CCSD(T)": 8.78}, "Hartree–Fock_orbitals_[binding_eV,kinetic_eV,electrons]": [[9.9, 42.4, 2, "moved to the ionisation energy"], [13.0, 34.5, 4], [13.3, 31.9, 2], [13.8, 30.6, 2], [14.1, 29.4, 2], [15.0, 28.2, 2], [16.0, 33.5, 2], [16.2, 24.8, 2], [17.0, 30.6, 2], [17.9, 27.7, 2], [22.3, 35.5, 4], [26.1, 38.3, 2], [27.9, 36.1, 2], [32.7, 45.8, 2], [305.6, 435.9, 8], [422.7, 601.9, 2]], "BEB_cross_section_Å²": {"10 eV": 0.203, "12 eV": 0.515, "15 eV": 1.44, "20 eV": 4.23, "30 eV": 8.62, "50 eV": 12.4, "70 eV": 13.3, "100 eV": 13.0, "200 eV": 10.4, "500 eV": 6.1, "1000 eV": 3.7}, "its_peak": {"eV": 76, "Å²": 13.4}, "BEB_rate_coefficient_for_Maxwellian_electrons_m³_per_s": {"kT = 2 eV": {"value": 3.1e-16, "with_the_methods'_highest_and_lowest_ionisation_energies": [3e-16, 3.5e-16]}, "kT = 3 eV": {"value": 2.3e-15, "with_the_methods'_highest_and_lowest_ionisation_energies": [2.3e-15, 2.5e-15]}, "kT = 5 eV": {"value": 1.6e-14, "with_the_methods'_highest_and_lowest_ionisation_energies": [1.5e-14, 1.6e-14]}, "kT = 10 eV": {"value": 8.6e-14, "with_the_methods'_highest_and_lowest_ionisation_energies": [8.5e-14, 8.7e-14]}}, "on_G₀W₀'s_levels": {"G₀W₀_levels_[binding_eV,kinetic_eV,electrons,make-up]": [[8.9, 43.6, 2, "70% N 2p"], [12.3, 31.9, 2, "55% C 2p, 40% H 1s"], [12.3, 38.6, 2, "66% C 2p, 20% H 1s"], [12.6, 32.3, 2, "47% C 2p, 40% H 1s"], [13.1, 31.4, 2, "57% C 2p, 37% H 1s"], [13.4, 30.0, 2, "54% C 2p, 35% H 1s"], [14.2, 29.2, 2, "59% C 2p, 34% H 1s"], [14.9, 33.8, 2, "55% C 2p, 21% N 2p"], [15.3, 25.3, 2, "65% C 2p, 31% H 1s"], [15.9, 31.2, 2, "56% C 2p, 21% N 2p"], [16.6, 28.2, 2, "50% C 2p, 23% H 1s"], [20.2, 34.4, 2, "32% H 1s, 22% C 2p"], [20.3, 38.4, 2, "39% C 2s, 34% H 1s"], [23.1, 39.3, 2, "45% C 2s, 30% H 1s"], [24.5, 37.0, 2, "57% C 2s, 24% H 1s"], [28.1, 46.3, 2, "42% N 2s, 26% C 2s"], [279.6, 435.5, 8, "99% C 1s", "DFT's"], [391.5, 601.4, 2, "100% N 1s", "DFT's"]], "BEB_cross_section_Å²": {"10 eV": 0.151, "12 eV": 0.441, "15 eV": 1.7, "20 eV": 4.91, "30 eV": 9.76, "50 eV": 13.7, "70 eV": 14.6, "100 eV": 14.2, "200 eV": 11.2, "500 eV": 6.55, "1000 eV": 3.96}, "its_peak": {"eV": 74, "Å²": 14.6}, "BEB_rate_coefficient_for_Maxwellian_electrons_m³_per_s": {"kT = 2 eV": 3.1e-16, "kT = 3 eV": 2.6e-15, "kT = 5 eV": 1.8e-14, "kT = 10 eV": 9.7e-14}, "agreement": "Its first level, at 8.94 eV, is 3% above ωB97M-V's vertical ionisation energy. Its peak is 9% above that on Hartree–Fock's levels, and its rate at kT = 3 eV is 10% above theirs."}, "in_ωB97M-V": {"dipole_moment_D": 0.91, "mean_polarisability_Å³": 9.52}, "atoms_in_ωB97X-D3(BJ)_Å": "C 0.000 0.000 0.000; C -1.322 -0.509 0.558; N -2.452 0.152 -0.082; C -3.745 -0.257 0.453; C -4.881 0.507 -0.212; H 0.048 -0.159 -1.088; H 0.120 1.080 0.190; H 0.852 -0.517 0.468; H -1.415 -1.593 0.369; H -1.336 -0.386 1.664; H -2.352 1.157 0.011; H -3.800 -0.129 1.557; H -3.860 -1.339 0.264; H -5.858 0.180 0.177; H -4.793 1.590 -0.024; H -4.868 0.351 -1.301", "run_times": ["ωB97X-D3(BJ) relaxations of a neutral species, with its vibrations, and its single points in four functionals and with spin–orbit coupling, and its ions at that structure, its Hartree–Fock orbitals and its dipole in small fields, in PySCF (16 atoms): 440 s on 4 vCPUs (AMD EPYC).", "ωB97X-D3(BJ) single points of a neutral and its cation, with the neutral's Hartree–Fock orbitals and G0W0 levels, in PySCF (16 atoms): 40 s on 4 vCPUs (AMD EPYC)."]}